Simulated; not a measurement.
{"material": "amorphous Sc₀.₈La₀.₂O₁.₅ on GaN", "family": "amorphous insulators on GaN and silicon carbide", "design": {"channel": "GaN", "host": "Sc", "guest": "La", "share": 0.2, "nitrogen": 0}, "what": "one periodic stack of amorphous Sc₀.₈La₀.₂O₁.₅ and GaN(0001), with two interfaces", "formula": "Ga120La9Sc35H18N120O75", "method": "Quenched from the melt with the learned potential PET-MAD, and partly relaxed in r²SCAN with the channel's inner planes held. The barriers use this stack's line-up, HSE06 edges for the channel, and dielectric-dependent PBE0 edges for the vibrating glass. The channel is two mirrored halves, whose backs are capped with hydrogen and face each other across a gap.", "check_against_measurements": {"summary": "Barriers for holes were compared with 18 photoemission values from three groups, mostly of simple oxides on GaN. A change of insulator within one group's values was 0.63 eV off, against 1.03 eV for predicting no change, but among the metal oxides alone it was hardly better than predicting no change. Barriers for electrons failed the same check (1.6 eV off, no better than no change), and oxynitrides, the interface's own dipole and the other properties are unchecked.", "properties": {"barrier for holes": {"bar": "missed, with an error in a change of 0.63 eV, where 0.5 was allowed and predicting no change gives 1.03", "least_change_taken_as_resolved": "0.65 eV"}}, "failed": {"barrier for electrons": "an error in a change of 1.63 eV, against a bar of 0.50 and 1.60 for predicting no change"}}, "known_limit": "Against 12 measured cases on GaN and SiC, ten of this method's conduction edges were within about 0.8 eV, as often high as low. MgO's was about 3 eV too low, and that of an oxide of Al and Ti 1.5 eV too high. So a change in the barrier for electrons between insulators was no better than predicting none.", "caveats": ["By our own rule, a cell is partly crystallised if its cations' strongest Bragg peak is over half a perfect crystal's. Glassy ones have 0.15 to 0.4 of it, and some lie between.", "The hybrid's gaps of these glasses can miss those of real films by about 2 eV either way. Silica's is 9.9 eV against a measured 8.9 (Afanas'ev and Stesmans, 2000), and MgO's barriers on GaN are 2.3 eV for holes and 0.1 for electrons, against a measured 1.2 and 2.8 (Supardan and colleagues, 2019)."], "quench_ps": 13.8, "partly_crystallised": false, "strongest_bragg_peak_of_the_cations": 0.281, "barriers_ev": {"electrons": 1.738, "holes": 0.943}, "r2scan_gap_at_one_k_point_ev": 2.179, "largest_force_left_ev_angstrom": 0.053, "structure_from_learned_potential": {"lattice_angstrom": [[9.567, 5.524, 0.0], [-9.567, 5.524, 0.0], [0.0, 0.0, 48.035]], "sites_fractional": [["Ga", 0.0002, 0.4961, 0.583], ["Ga", 0.1686, 0.8303, 0.5875], ["Ga", 0.0026, 0.999, 0.5861], ["Ga", 0.1699, 0.3315, 0.5851], ["Ga", 0.3313, 0.6631, 0.5847], ["Ga", 0.3345, 0.1649, 0.5872], ["Ga", 0.5036, 0.4954, 0.5841], ["Ga", 0.6678, 0.8277, 0.5826], ["Ga", 0.5024, 0.9979, 0.5762], ["Ga", 0.6696, 0.3298, 0.5823], ["Ga", 0.8379, 0.6662, 0.5848], ["Ga", 0.834, 0.1612, 0.5812], ["N", 0.1676, 0.6663, 0.5715], ["N", 0.3331, 0.997, 0.5723], ["N", 0.1692, 0.163, 0.5714], ["N", 0.3376, 0.5002, 0.5713], ["N", 0.4989, 0.8287, 0.5702], ["N", 0.4989, 0.327, 0.5712], ["N", 0.6699, 0.6621, 0.5703], ["N", 0.8355, 0.9938, 0.5704], ["N", 0.6674, 0.164, 0.5684], ["N", 0.836, 0.4997, 0.57], ["N", 0.0055, 0.8334, 0.5723], ["N", 0.0028, 0.3305, 0.5703], ["Ga", 0.1669, 0.6673, 0.5305], ["Ga", 0.3305, 0.9998, 0.5301], ["Ga", 0.1667, 0.166, 0.5309], ["Ga", 0.3337, 0.4996, 0.5305], ["Ga", 0.4996, 0.8306, 0.529], ["Ga", 0.4989, 0.3321, 0.5304], ["Ga", 0.6673, 0.6653, 0.5299], ["Ga", 0.8345, 0.9988, 0.5299], ["Ga", 0.6681, 0.1681, 0.5281], ["Ga", 0.8342, 0.5009, 0.5298], ["Ga", 0.0007, 0.8336, 0.531], ["Ga", 0.0015, 0.3336, 0.5298], ["N", 0.0, 0.5, 0.5167], ["N", 0.1667, 0.8333, 0.5167], ["N", 0.0, 0.0, 0.5167], ["N", 0.1667, 0.3333, 0.5167], ["N", 0.3333, 0.6667, 0.5167], ["N", 0.3333, 0.1667, 0.5167], ["N", 0.5, 0.5, 0.5167], ["N", 0.6667, 0.8333, 0.5167], ["N", 0.5, 0.0, 0.5167], ["N", 0.6667, 0.3333, 0.5167], ["N", 0.8333, 0.6667, 0.5167], ["N", 0.8333, 0.1667, 0.5167], ["Ga", 0.0, 0.5, 0.476], ["Ga", 0.1667, 0.8333, 0.476], ["Ga", 0.0, 0.0, 0.476], ["Ga", 0.1667, 0.3333, 0.476], ["Ga", 0.3333, 0.6667, 0.476], ["Ga", 0.3333, 0.1667, 0.476], ["Ga", 0.5, 0.5, 0.476], ["Ga", 0.6667, 0.8333, 0.476], ["Ga", 0.5, 0.0, 0.476], ["Ga", 0.6667, 0.3333, 0.476], ["Ga", 0.8333, 0.6667, 0.476], ["Ga", 0.8333, 0.1667, 0.476], ["N", 0.1667, 0.6667, 0.4626], ["N", 0.3333, 1.0, 0.4626], ["N", 0.1667, 0.1667, 0.4626], ["N", 0.3333, 0.5, 0.4626], ["N", 0.5, 0.8333, 0.4626], ["N", 0.5, 0.3333, 0.4626], ["N", 0.6667, 0.6667, 0.4626], ["N", 0.8333, 1.0, 0.4626], ["N", 0.6667, 0.1667, 0.4626], ["N", 0.8333, 0.5, 0.4626], ["N", 0.0, 0.8333, 0.4626], ["N", 1.0, 0.3333, 0.4626], ["Ga", 0.1667, 0.6667, 0.4219], ["Ga", 0.3333, 1.0, 0.4219], ["Ga", 0.1667, 0.1667, 0.4219], ["Ga", 0.3333, 0.5, 0.4219], ["Ga", 0.5, 0.8333, 0.4219], ["Ga", 0.5, 0.3333, 0.4219], ["Ga", 0.6667, 0.6667, 0.4219], ["Ga", 0.8333, 1.0, 0.4219], ["Ga", 0.6667, 0.1667, 0.4219], ["Ga", 0.8333, 0.5, 0.4219], ["Ga", 0.0, 0.8333, 0.4219], ["Ga", 1.0, 0.3333, 0.4219], ["N", 0.0, 0.5, 0.4086], ["N", 0.1667, 0.8333, 0.4086], ["N", 0.0, 0.0, 0.4086], ["N", 0.1667, 0.3333, 0.4086], ["N", 0.3333, 0.6667, 0.4086], ["N", 0.3333, 0.1667, 0.4086], ["N", 0.5, 0.5, 0.4086], ["N", 0.6667, 0.8333, 0.4086], ["N", 0.5, 0.0, 0.4086], ["N", 0.6667, 0.3333, 0.4086], ["N", 0.8333, 0.6667, 0.4086], ["N", 0.8333, 0.1667, 0.4086], ["Ga", 0.0, 0.5, 0.3678], ["Ga", 0.1667, 0.8333, 0.3678], ["Ga", 0.0, 0.0, 0.3678], ["Ga", 0.1667, 0.3333, 0.3678], ["Ga", 0.3333, 0.6667, 0.3678], ["Ga", 0.3333, 0.1667, 0.3678], ["Ga", 0.5, 0.5, 0.3678], ["Ga", 0.6667, 0.8333, 0.3678], ["Ga", 0.5, 0.0, 0.3678], ["Ga", 0.6667, 0.3333, 0.3678], ["Ga", 0.8333, 0.6667, 0.3678], ["Ga", 0.8333, 0.1667, 0.3678], ["N", 0.1667, 0.6667, 0.3545], ["N", 0.3333, 1.0, 0.3545], ["N", 0.1667, 0.1667, 0.3545], ["N", 0.3333, 0.5, 0.3545], ["N", 0.5, 0.8333, 0.3545], ["N", 0.5, 0.3333, 0.3545], ["N", 0.6667, 0.6667, 0.3545], ["N", 0.8333, 1.0, 0.3545], ["N", 0.6667, 0.1667, 0.3545], ["N", 0.8333, 0.5, 0.3545], ["N", 0.0, 0.8333, 0.3545], ["N", 1.0, 0.3333, 0.3545], ["H", 0.3333, 1.0, 0.3333], ["H", 0.1667, 0.1667, 0.3333], ["H", 0.3333, 0.5, 0.3333], ["H", 0.5, 0.8333, 0.3333], ["H", 0.6667, 0.6667, 0.3333], ["H", 0.6667, 0.1667, 0.3333], ["H", 0.8333, 0.5, 0.3333], ["H", 0.0, 0.8333, 0.3333], ["H", 1.0, 0.3333, 0.3333], ["Ga", 0.995, 0.4904, 0.999], ["Ga", 0.1646, 0.8334, 0.0004], ["Ga", 0.9971, 0.9966, 0.9998], ["Ga", 0.1692, 0.3322, 0.0009], ["Ga", 0.3338, 0.6654, 0.9999], ["Ga", 0.332, 0.1652, 1.0], ["Ga", 0.4989, 0.498, 0.0006], ["Ga", 0.6657, 0.8301, 0.9999], ["Ga", 0.4972, 0.9982, 0.0003], ["Ga", 0.665, 0.3307, 0.9999], ["Ga", 0.8344, 0.6661, 0.9989], ["Ga", 0.8271, 0.1605, 0.0021], ["N", 0.1635, 0.6626, 0.0121], ["N", 0.3313, 0.9985, 0.0135], ["N", 0.1646, 0.1628, 0.0134], ["N", 0.3341, 0.5004, 0.0137], ["N", 0.4994, 0.832, 0.0132], ["N", 0.4981, 0.3314, 0.0134], ["N", 0.6665, 0.6643, 0.0132], ["N", 0.8311, 0.9951, 0.0138], ["N", 0.663, 0.1654, 0.0142], ["N", 0.8329, 0.498, 0.0125], ["N", 0.9978, 0.8305, 0.0136], ["N", 0.9986, 0.328, 0.0133], ["Ga", 0.1662, 0.666, 0.0535], ["Ga", 0.3332, 1.0, 0.0541], ["Ga", 0.1664, 0.1658, 0.054], ["Ga", 0.3338, 0.5004, 0.0543], ["Ga", 0.5002, 0.8333, 0.0539], ["Ga", 0.4998, 0.333, 0.054], ["Ga", 0.667, 0.6666, 0.0539], ["Ga", 0.8333, 0.999, 0.0543], ["Ga", 0.666, 0.1668, 0.0544], ["Ga", 0.8335, 0.5, 0.0535], ["Ga", 0.9995, 0.8328, 0.054], ["Ga", 0.0001, 0.3331, 0.0541], ["N", 0.0, 0.5, 0.0674], ["N", 0.1667, 0.8333, 0.0674], ["N", 0.0, 0.0, 0.0674], ["N", 0.1667, 0.3333, 0.0674], ["N", 0.3333, 0.6667, 0.0674], ["N", 0.3333, 0.1667, 0.0674], ["N", 0.5, 0.5, 0.0674], ["N", 0.6667, 0.8333, 0.0674], ["N", 0.5, 0.0, 0.0674], ["N", 0.6667, 0.3333, 0.0674], ["N", 0.8333, 0.6667, 0.0674], ["N", 0.8333, 0.1667, 0.0674], ["Ga", 0.0, 0.5, 0.1081], ["Ga", 0.1667, 0.8333, 0.1081], ["Ga", 0.0, 0.0, 0.1081], ["Ga", 0.1667, 0.3333, 0.1081], ["Ga", 0.3333, 0.6667, 0.1081], ["Ga", 0.3333, 0.1667, 0.1081], ["Ga", 0.5, 0.5, 0.1081], ["Ga", 0.6667, 0.8333, 0.1081], ["Ga", 0.5, 0.0, 0.1081], ["Ga", 0.6667, 0.3333, 0.1081], ["Ga", 0.8333, 0.6667, 0.1081], ["Ga", 0.8333, 0.1667, 0.1081], ["N", 0.1667, 0.6667, 0.1215], ["N", 0.3333, 1.0, 0.1215], ["N", 0.1667, 0.1667, 0.1215], ["N", 0.3333, 0.5, 0.1215], ["N", 0.5, 0.8333, 0.1215], ["N", 0.5, 0.3333, 0.1215], ["N", 0.6667, 0.6667, 0.1215], ["N", 0.8333, 1.0, 0.1215], ["N", 0.6667, 0.1667, 0.1215], ["N", 0.8333, 0.5, 0.1215], ["N", 0.0, 0.8333, 0.1215], ["N", 1.0, 0.3333, 0.1215], ["Ga", 0.1667, 0.6667, 0.1622], ["Ga", 0.3333, 1.0, 0.1622], ["Ga", 0.1667, 0.1667, 0.1622], ["Ga", 0.3333, 0.5, 0.1622], ["Ga", 0.5, 0.8333, 0.1622], ["Ga", 0.5, 0.3333, 0.1622], ["Ga", 0.6667, 0.6667, 0.1622], ["Ga", 0.8333, 1.0, 0.1622], ["Ga", 0.6667, 0.1667, 0.1622], ["Ga", 0.8333, 0.5, 0.1622], ["Ga", 0.0, 0.8333, 0.1622], ["Ga", 1.0, 0.3333, 0.1622], ["N", 0.0, 0.5, 0.1755], ["N", 0.1667, 0.8333, 0.1755], ["N", 0.0, 0.0, 0.1755], ["N", 0.1667, 0.3333, 0.1755], ["N", 0.3333, 0.6667, 0.1755], ["N", 0.3333, 0.1667, 0.1755], ["N", 0.5, 0.5, 0.1755], ["N", 0.6667, 0.8333, 0.1755], ["N", 0.5, 0.0, 0.1755], ["N", 0.6667, 0.3333, 0.1755], ["N", 0.8333, 0.6667, 0.1755], ["N", 0.8333, 0.1667, 0.1755], ["Ga", 0.0, 0.5, 0.2163], ["Ga", 0.1667, 0.8333, 0.2163], ["Ga", 0.0, 0.0, 0.2163], ["Ga", 0.1667, 0.3333, 0.2163], ["Ga", 0.3333, 0.6667, 0.2163], ["Ga", 0.3333, 0.1667, 0.2163], ["Ga", 0.5, 0.5, 0.2163], ["Ga", 0.6667, 0.8333, 0.2163], ["Ga", 0.5, 0.0, 0.2163], ["Ga", 0.6667, 0.3333, 0.2163], ["Ga", 0.8333, 0.6667, 0.2163], ["Ga", 0.8333, 0.1667, 0.2163], ["N", 0.1667, 0.6667, 0.2296], ["N", 0.3333, 1.0, 0.2296], ["N", 0.1667, 0.1667, 0.2296], ["N", 0.3333, 0.5, 0.2296], ["N", 0.5, 0.8333, 0.2296], ["N", 0.5, 0.3333, 0.2296], ["N", 0.6667, 0.6667, 0.2296], ["N", 0.8333, 1.0, 0.2296], ["N", 0.6667, 0.1667, 0.2296], ["N", 0.8333, 0.5, 0.2296], ["N", 0.0, 0.8333, 0.2296], ["N", 1.0, 0.3333, 0.2296], ["H", 0.3333, 1.0, 0.2508], ["H", 0.1667, 0.1667, 0.2508], ["H", 0.3333, 0.5, 0.2508], ["H", 0.5, 0.8333, 0.2508], ["H", 0.6667, 0.6667, 0.2508], ["H", 0.6667, 0.1667, 0.2508], ["H", 0.8333, 0.5, 0.2508], ["H", 0.0, 0.8333, 0.2508], ["H", 1.0, 0.3333, 0.2508], ["O", 0.065, 0.8176, 0.8476], ["O", 0.0346, 0.2789, 0.8867], ["O", 0.9391, 0.2244, 0.6665], ["Sc", 0.7149, 0.746, 0.6987], ["La", 0.7875, 0.4118, 0.8426], ["Sc", 0.441, 0.7289, 0.8207], ["O", 0.0328, 0.1024, 0.8003], ["O", 0.9662, 0.5665, 0.7868], ["Sc", 0.1403, 0.6595, 0.7075], ["O", 0.551, 0.0454, 0.727], ["O", 0.3576, 0.4958, 0.9104], ["O", 0.835, 0.2301, 0.7733], ["La", 0.4265, 0.3323, 0.7127], ["La", 0.8221, 0.0929, 0.8115], ["O", 0.8581, 0.2807, 0.718], ["O", 0.6993, 0.9078, 0.7172], ["O", 0.7668, 0.3777, 0.6702], ["Sc", 0.0174, 0.7403, 0.7586], ["Sc", 0.09, 0.6993, 0.8181], ["O", 0.334, 0.1649, 0.961], ["O", 0.8958, 0.9903, 0.8521], ["O", 0.401, 0.5892, 0.8511], ["O", 0.4205, 0.9402, 0.8672], ["O", 0.6375, 0.3581, 0.7202], ["Sc", 0.3394, 0.0164, 0.6569], ["O", 0.4267, 0.7381, 0.7327], ["O", 0.1656, 0.1666, 0.918], ["La", 0.9941, 0.2587, 0.9366], ["La", 0.7828, 0.9891, 0.6521], ["Sc", 0.2884, 0.661, 0.7631], ["O", 0.0051, 0.4876, 0.6218], ["O", 0.0025, 0.999, 0.6252], ["O", 0.3266, 0.663, 0.6239], ["Sc", 0.4868, 0.6606, 0.9369], ["O", 0.0061, 0.4786, 0.9601], ["O", 0.1887, 0.3361, 0.9629], ["Sc", 0.369, 0.8734, 0.9042], ["Sc", 0.6899, 0.4888, 0.6405], ["Sc", 0.999, 0.8216, 0.6507], ["O", 0.8454, 0.6661, 0.6236], ["O", 0.992, 0.9805, 0.9615], ["O", 0.1615, 0.8317, 0.9616], ["Sc", 0.7931, 0.0966, 0.7394], ["Sc", 0.0786, 0.034, 0.7061], ["La", 0.3939, 0.1426, 0.8705], ["O", 0.5594, 0.7457, 0.6748], ["O", 0.7787, 0.9425, 0.7701], ["O", 0.2692, 0.7253, 0.804], ["O", 0.8221, 0.6665, 0.9603], ["O", 0.9902, 0.1258, 0.7308], ["O", 0.1863, 0.3241, 0.6223], ["O", 0.3279, 0.0244, 0.9142], ["O", 0.6391, 0.8084, 0.6201], ["Sc", 0.0264, 0.0884, 0.8854], ["Sc", 0.855, 0.314, 0.6408], ["O", 0.6146, 0.898, 0.8284], ["O", 0.0385, 0.5631, 0.8505], ["Sc", 0.7993, 0.5119, 0.7004], ["O", 0.332, 0.6692, 0.9608], ["O", 0.7561, 0.2021, 0.8472], ["O", 0.0311, 0.8562, 0.792], ["O", 0.3266, 0.1443, 0.6259], ["Sc", 0.5155, 0.8736, 0.6993], ["Sc", 0.8354, 0.8366, 0.9353], ["O", 0.3143, 0.8565, 0.69], ["Sc", 0.9818, 0.9933, 0.7658], ["Sc", 0.0452, 0.9775, 0.8297], ["Sc", 0.053, 0.3208, 0.6988], ["Sc", 0.1482, 0.6314, 0.646], ["O", 0.4988, 0.4983, 0.9613], ["O", 0.5045, 0.0096, 0.9621], ["O", 0.5057, 0.3385, 0.9137], ["O", 0.949, 0.5813, 0.7294], ["O", 0.0208, 0.6748, 0.6744], ["Sc", 0.3456, 0.9844, 0.7247], ["Sc", 0.9362, 0.4177, 0.7547], ["Sc", 0.4876, 0.6482, 0.6394], ["O", 0.9889, 0.8708, 0.7342], ["O", 0.2127, 0.7941, 0.7448], ["O", 0.8322, 0.0095, 0.9141], ["Sc", 0.3303, 0.3292, 0.9365], ["O", 0.6126, 0.1064, 0.9118], ["O", 0.1499, 0.5237, 0.6809], ["O", 0.6424, 0.6342, 0.733], ["O", 0.0007, 0.8658, 0.9088], ["O", 0.6608, 0.66, 0.9169], ["O", 0.1911, 0.247, 0.6874], ["O", 0.1345, 0.4965, 0.7412], ["O", 0.8068, 0.5654, 0.8784], ["Sc", 0.6019, 0.7613, 0.7536], ["O", 0.5168, 0.8236, 0.9124], ["O", 0.5562, 0.3535, 0.8506], ["O", 0.6114, 0.039, 0.6708], ["O", 0.6921, 0.3329, 0.6197], ["O", 0.1824, 0.112, 0.8576], ["La", 0.1936, 0.5032, 0.8752], ["O", 0.1642, 0.9967, 0.6701], ["Sc", 0.0035, 0.7124, 0.8824], ["Sc", 0.6561, 0.9939, 0.9407], ["La", 0.6726, 0.9967, 0.8735], ["Sc", 0.5084, 0.1677, 0.9385], ["O", 0.8005, 0.1445, 0.6181], ["Sc", 0.1714, 0.1766, 0.6451], ["Sc", 0.6644, 0.5022, 0.9411], ["O", 0.8968, 0.8829, 0.6788], ["O", 0.6823, 0.5691, 0.6778], ["O", 0.6534, 0.3357, 0.9614], ["O", 0.2678, 0.1108, 0.7299], ["O", 0.5269, 0.5021, 0.6229], ["O", 0.4556, 0.6607, 0.7833], ["La", 0.559, 0.5306, 0.8762], ["Sc", 0.645, 0.2015, 0.6966], ["O", 0.6599, 0.8255, 0.9608], ["Sc", 0.1585, 0.9955, 0.9383], ["Sc", 0.1553, 0.6602, 0.9477], ["O", 0.1757, 0.8244, 0.627], ["O", 0.17, 0.6864, 0.9053], ["O", 0.4452, 0.1624, 0.6859], ["O", 0.8078, 0.1428, 0.9642]]}, "structure_after_r2scan": {"lattice_angstrom": [[9.567, 5.524, 0.0], [-9.567, 5.524, 0.0], [0.0, 0.0, 48.035]], "sites_fractional": [["Ga", 0.0001, 0.4989, 0.5834], ["Ga", 0.168, 0.8327, 0.5878], ["Ga", 0.0027, 0.0018, 0.5861], ["Ga", 0.1695, 0.3334, 0.5855], ["Ga", 0.3303, 0.6657, 0.5852], ["Ga", 0.3356, 0.1667, 0.5873], ["Ga", 0.5019, 0.4988, 0.5846], ["Ga", 0.6676, 0.8309, 0.5829], ["Ga", 0.5032, 0.0008, 0.5768], ["Ga", 0.6687, 0.3345, 0.582], ["Ga", 0.838, 0.6692, 0.5847], ["Ga", 0.8336, 0.1647, 0.5815], ["N", 0.1671, 0.6686, 0.5715], ["N", 0.3332, 0.9987, 0.5722], ["N", 0.1701, 0.1655, 0.5715], ["N", 0.3365, 0.5029, 0.5715], ["N", 0.4985, 0.831, 0.5703], ["N", 0.498, 0.331, 0.5712], ["N", 0.6692, 0.6649, 0.5705], ["N", 0.8353, 0.9973, 0.5705], ["N", 0.6671, 0.1677, 0.5685], ["N", 0.8368, 0.5031, 0.5699], ["N", 0.0055, 0.8362, 0.5721], ["N", 0.0028, 0.3333, 0.5705], ["Ga", 0.1668, 0.6676, 0.5307], ["Ga", 0.3305, 0.9999, 0.5303], ["Ga", 0.1669, 0.1664, 0.5311], ["Ga", 0.3336, 0.5, 0.5308], ["Ga", 0.4994, 0.831, 0.5293], ["Ga", 0.4986, 0.3328, 0.5305], ["Ga", 0.6672, 0.6656, 0.5302], ["Ga", 0.8346, 0.9993, 0.53], ["Ga", 0.668, 0.1683, 0.5283], ["Ga", 0.8345, 0.5015, 0.5298], ["Ga", 0.0008, 0.834, 0.5311], ["Ga", 0.0016, 0.3341, 0.5301], ["N", 0.0, 0.5, 0.5167], ["N", 0.1667, 0.8333, 0.5167], ["N", 0.0, 0.0, 0.5167], ["N", 0.1667, 0.3333, 0.5167], ["N", 0.3333, 0.6667, 0.5167], ["N", 0.3333, 0.1667, 0.5167], ["N", 0.5, 0.5, 0.5167], ["N", 0.6667, 0.8333, 0.5167], ["N", 0.5, 0.0, 0.5167], ["N", 0.6667, 0.3333, 0.5167], ["N", 0.8333, 0.6667, 0.5167], ["N", 0.8333, 0.1667, 0.5167], ["Ga", 0.0, 0.5, 0.476], ["Ga", 0.1667, 0.8333, 0.476], ["Ga", 0.0, 0.0, 0.476], ["Ga", 0.1667, 0.3333, 0.476], ["Ga", 0.3333, 0.6667, 0.476], ["Ga", 0.3333, 0.1667, 0.476], ["Ga", 0.5, 0.5, 0.476], ["Ga", 0.6667, 0.8333, 0.476], ["Ga", 0.5, 0.0, 0.476], ["Ga", 0.6667, 0.3333, 0.476], ["Ga", 0.8333, 0.6667, 0.476], ["Ga", 0.8333, 0.1667, 0.476], ["N", 0.1667, 0.6667, 0.4626], ["N", 0.3333, 1.0, 0.4626], ["N", 0.1667, 0.1667, 0.4626], ["N", 0.3333, 0.5, 0.4626], ["N", 0.5, 0.8333, 0.4626], ["N", 0.5, 0.3333, 0.4626], ["N", 0.6667, 0.6667, 0.4626], ["N", 0.8333, 1.0, 0.4626], ["N", 0.6667, 0.1667, 0.4626], ["N", 0.8333, 0.5, 0.4626], ["N", 0.0, 0.8333, 0.4626], ["N", 1.0, 0.3333, 0.4626], ["Ga", 0.1667, 0.6667, 0.4219], ["Ga", 0.3333, 1.0, 0.4219], ["Ga", 0.1667, 0.1667, 0.4219], ["Ga", 0.3333, 0.5, 0.4219], ["Ga", 0.5, 0.8333, 0.4219], ["Ga", 0.5, 0.3333, 0.4219], ["Ga", 0.6667, 0.6667, 0.4219], ["Ga", 0.8333, 1.0, 0.4219], ["Ga", 0.6667, 0.1667, 0.4219], ["Ga", 0.8333, 0.5, 0.4219], ["Ga", 0.0, 0.8333, 0.4219], ["Ga", 1.0, 0.3333, 0.4219], ["N", 0.0, 0.5, 0.4086], ["N", 0.1667, 0.8333, 0.4086], ["N", 0.0, 0.0, 0.4086], ["N", 0.1667, 0.3333, 0.4086], ["N", 0.3333, 0.6667, 0.4086], ["N", 0.3333, 0.1667, 0.4086], ["N", 0.5, 0.5, 0.4086], ["N", 0.6667, 0.8333, 0.4086], ["N", 0.5, 0.0, 0.4086], ["N", 0.6667, 0.3333, 0.4086], ["N", 0.8333, 0.6667, 0.4086], ["N", 0.8333, 0.1667, 0.4086], ["Ga", 0.0, 0.5, 0.3678], ["Ga", 0.1667, 0.8333, 0.3678], ["Ga", 0.0, 0.0, 0.3678], ["Ga", 0.1667, 0.3333, 0.3678], ["Ga", 0.3333, 0.6667, 0.3678], ["Ga", 0.3333, 0.1667, 0.3678], ["Ga", 0.5, 0.5, 0.3678], ["Ga", 0.6667, 0.8333, 0.3678], ["Ga", 0.5, 0.0, 0.3678], ["Ga", 0.6667, 0.3333, 0.3678], ["Ga", 0.8333, 0.6667, 0.3678], ["Ga", 0.8333, 0.1667, 0.3678], ["N", 0.1667, 0.6667, 0.3545], ["N", 0.3333, 1.0, 0.3545], ["N", 0.1667, 0.1667, 0.3545], ["N", 0.3333, 0.5, 0.3545], ["N", 0.5, 0.8333, 0.3545], ["N", 0.5, 0.3333, 0.3545], ["N", 0.6667, 0.6667, 0.3545], ["N", 0.8333, 1.0, 0.3545], ["N", 0.6667, 0.1667, 0.3545], ["N", 0.8333, 0.5, 0.3545], ["N", 0.0, 0.8333, 0.3545], ["N", 1.0, 0.3333, 0.3545], ["H", 0.3333, 1.0, 0.3333], ["H", 0.1667, 0.1667, 0.3333], ["H", 0.3333, 0.5, 0.3333], ["H", 0.5, 0.8333, 0.3333], ["H", 0.6667, 0.6667, 0.3333], ["H", 0.6667, 0.1667, 0.3333], ["H", 0.8333, 0.5, 0.3333], ["H", 0.0, 0.8333, 0.3333], ["H", 1.0, 0.3333, 0.3333], ["Ga", 0.9961, 0.4945, 0.9988], ["Ga", 0.1648, 0.8369, 0.0004], ["Ga", 0.9973, 0.9992, 0.9996], ["Ga", 0.1699, 0.335, 0.0011], ["Ga", 0.3338, 0.6685, 0.9999], ["Ga", 0.3321, 0.1681, 0.9997], ["Ga", 0.4985, 0.501, 0.0005], ["Ga", 0.6658, 0.833, 0.9997], ["Ga", 0.4976, 0.0016, 0.0001], ["Ga", 0.6652, 0.3338, 0.9996], ["Ga", 0.8341, 0.6691, 0.9988], ["Ga", 0.8271, 0.1633, 0.002], ["N", 0.164, 0.6661, 0.0122], ["N", 0.3317, 0.0016, 0.0134], ["N", 0.165, 0.1652, 0.0134], ["N", 0.3344, 0.5036, 0.0139], ["N", 0.4998, 0.8351, 0.0131], ["N", 0.4982, 0.3343, 0.0133], ["N", 0.6664, 0.6671, 0.0131], ["N", 0.8312, 0.9978, 0.0138], ["N", 0.6632, 0.1685, 0.0141], ["N", 0.8334, 0.5009, 0.0124], ["N", 0.9979, 0.8333, 0.0135], ["N", 0.999, 0.3312, 0.0132], ["Ga", 0.1661, 0.6665, 0.0534], ["Ga", 0.3333, 0.0005, 0.0539], ["Ga", 0.1664, 0.166, 0.0539], ["Ga", 0.3339, 0.5008, 0.0542], ["Ga", 0.5003, 0.8338, 0.0538], ["Ga", 0.4997, 0.3333, 0.0538], ["Ga", 0.667, 0.6669, 0.0537], ["Ga", 0.8332, 0.9992, 0.0541], ["Ga", 0.6658, 0.1671, 0.0543], ["Ga", 0.8335, 0.5004, 0.0533], ["Ga", 0.9994, 0.8331, 0.0539], ["Ga", 0.0001, 0.3334, 0.0539], ["N", 0.0, 0.5, 0.0674], ["N", 0.1667, 0.8333, 0.0674], ["N", 0.0, 0.0, 0.0674], ["N", 0.1667, 0.3333, 0.0674], ["N", 0.3333, 0.6667, 0.0674], ["N", 0.3333, 0.1667, 0.0674], ["N", 0.5, 0.5, 0.0674], ["N", 0.6667, 0.8333, 0.0674], ["N", 0.5, 0.0, 0.0674], ["N", 0.6667, 0.3333, 0.0674], ["N", 0.8333, 0.6667, 0.0674], ["N", 0.8333, 0.1667, 0.0674], ["Ga", 0.0, 0.5, 0.1081], ["Ga", 0.1667, 0.8333, 0.1081], ["Ga", 0.0, 0.0, 0.1081], ["Ga", 0.1667, 0.3333, 0.1081], ["Ga", 0.3333, 0.6667, 0.1081], ["Ga", 0.3333, 0.1667, 0.1081], ["Ga", 0.5, 0.5, 0.1081], ["Ga", 0.6667, 0.8333, 0.1081], ["Ga", 0.5, 0.0, 0.1081], ["Ga", 0.6667, 0.3333, 0.1081], ["Ga", 0.8333, 0.6667, 0.1081], ["Ga", 0.8333, 0.1667, 0.1081], ["N", 0.1667, 0.6667, 0.1215], ["N", 0.3333, 1.0, 0.1215], ["N", 0.1667, 0.1667, 0.1215], ["N", 0.3333, 0.5, 0.1215], ["N", 0.5, 0.8333, 0.1215], ["N", 0.5, 0.3333, 0.1215], ["N", 0.6667, 0.6667, 0.1215], ["N", 0.8333, 1.0, 0.1215], ["N", 0.6667, 0.1667, 0.1215], ["N", 0.8333, 0.5, 0.1215], ["N", 0.0, 0.8333, 0.1215], ["N", 1.0, 0.3333, 0.1215], ["Ga", 0.1667, 0.6667, 0.1622], ["Ga", 0.3333, 1.0, 0.1622], ["Ga", 0.1667, 0.1667, 0.1622], ["Ga", 0.3333, 0.5, 0.1622], ["Ga", 0.5, 0.8333, 0.1622], ["Ga", 0.5, 0.3333, 0.1622], ["Ga", 0.6667, 0.6667, 0.1622], ["Ga", 0.8333, 1.0, 0.1622], ["Ga", 0.6667, 0.1667, 0.1622], ["Ga", 0.8333, 0.5, 0.1622], ["Ga", 0.0, 0.8333, 0.1622], ["Ga", 1.0, 0.3333, 0.1622], ["N", 0.0, 0.5, 0.1755], ["N", 0.1667, 0.8333, 0.1755], ["N", 0.0, 0.0, 0.1755], ["N", 0.1667, 0.3333, 0.1755], ["N", 0.3333, 0.6667, 0.1755], ["N", 0.3333, 0.1667, 0.1755], ["N", 0.5, 0.5, 0.1755], ["N", 0.6667, 0.8333, 0.1755], ["N", 0.5, 0.0, 0.1755], ["N", 0.6667, 0.3333, 0.1755], ["N", 0.8333, 0.6667, 0.1755], ["N", 0.8333, 0.1667, 0.1755], ["Ga", 0.0, 0.5, 0.2163], ["Ga", 0.1667, 0.8333, 0.2163], ["Ga", 0.0, 0.0, 0.2163], ["Ga", 0.1667, 0.3333, 0.2163], ["Ga", 0.3333, 0.6667, 0.2163], ["Ga", 0.3333, 0.1667, 0.2163], ["Ga", 0.5, 0.5, 0.2163], ["Ga", 0.6667, 0.8333, 0.2163], ["Ga", 0.5, 0.0, 0.2163], ["Ga", 0.6667, 0.3333, 0.2163], ["Ga", 0.8333, 0.6667, 0.2163], ["Ga", 0.8333, 0.1667, 0.2163], ["N", 0.1667, 0.6667, 0.2296], ["N", 0.3333, 1.0, 0.2296], ["N", 0.1667, 0.1667, 0.2296], ["N", 0.3333, 0.5, 0.2296], ["N", 0.5, 0.8333, 0.2296], ["N", 0.5, 0.3333, 0.2296], ["N", 0.6667, 0.6667, 0.2296], ["N", 0.8333, 1.0, 0.2296], ["N", 0.6667, 0.1667, 0.2296], ["N", 0.8333, 0.5, 0.2296], ["N", 0.0, 0.8333, 0.2296], ["N", 1.0, 0.3333, 0.2296], ["H", 0.3333, 1.0, 0.2508], ["H", 0.1667, 0.1667, 0.2508], ["H", 0.3333, 0.5, 0.2508], ["H", 0.5, 0.8333, 0.2508], ["H", 0.6667, 0.6667, 0.2508], ["H", 0.6667, 0.1667, 0.2508], ["H", 0.8333, 0.5, 0.2508], ["H", 0.0, 0.8333, 0.2508], ["H", 1.0, 0.3333, 0.2508], ["O", 0.0748, 0.8503, 0.8473], ["O", 0.0328, 0.2925, 0.8879], ["O", 0.9112, 0.2308, 0.6684], ["Sc", 0.7187, 0.7658, 0.7005], ["La", 0.7841, 0.435, 0.8389], ["Sc", 0.4387, 0.7633, 0.8227], ["O", 0.0376, 0.1304, 0.7987], ["O", 0.9568, 0.5884, 0.7871], ["Sc", 0.1347, 0.671, 0.7085], ["O", 0.5476, 0.0628, 0.7265], ["O", 0.3537, 0.5037, 0.9102], ["O", 0.8286, 0.252, 0.773], ["La", 0.4089, 0.3367, 0.7137], ["La", 0.8227, 0.1148, 0.8106], ["O", 0.8535, 0.3069, 0.7182], ["O", 0.6984, 0.933, 0.7154], ["O", 0.7527, 0.3864, 0.6694], ["Sc", 0.0058, 0.7601, 0.758], ["Sc", 0.0871, 0.7282, 0.8174], ["O", 0.3323, 0.1694, 0.9608], ["O", 0.9019, 0.0169, 0.851], ["O", 0.3982, 0.6153, 0.8514], ["O", 0.4224, 0.9485, 0.8652], ["O", 0.6248, 0.3717, 0.7188], ["Sc", 0.3486, 0.0196, 0.6581], ["O", 0.4243, 0.7667, 0.7338], ["O", 0.1642, 0.1734, 0.918], ["La", 0.995, 0.2659, 0.9372], ["La", 0.7719, 0.999, 0.6528], ["Sc", 0.2862, 0.6905, 0.7646], ["O", 0.0021, 0.4933, 0.6221], ["O", 0.0041, 0.0037, 0.6248], ["O", 0.3245, 0.6681, 0.6242], ["Sc", 0.4849, 0.6682, 0.9366], ["O", 0.0099, 0.4876, 0.96], ["O", 0.1901, 0.3416, 0.9633], ["Sc", 0.3725, 0.8839, 0.9025], ["Sc", 0.6883, 0.5019, 0.6409], ["Sc", 0.9973, 0.8307, 0.6508], ["O", 0.8452, 0.6732, 0.6232], ["O", 0.9914, 0.9859, 0.9614], ["O", 0.1618, 0.8381, 0.9616], ["Sc", 0.7882, 0.1201, 0.7389], ["Sc", 0.068, 0.0431, 0.7043], ["La", 0.3931, 0.1535, 0.8694], ["O", 0.5575, 0.7591, 0.6755], ["O", 0.7812, 0.9704, 0.7688], ["O", 0.2676, 0.7589, 0.8042], ["O", 0.82, 0.6719, 0.9604], ["O", 0.9881, 0.1506, 0.729], ["O", 0.1832, 0.3241, 0.6225], ["O", 0.3269, 0.0313, 0.9132], ["O", 0.6388, 0.8173, 0.6203], ["Sc", 0.029, 0.1054, 0.8851], ["Sc", 0.8434, 0.323, 0.6402], ["O", 0.6221, 0.9227, 0.8285], ["O", 0.0364, 0.5895, 0.8501], ["Sc", 0.7961, 0.522, 0.7], ["O", 0.3317, 0.675, 0.961], ["O", 0.7603, 0.2278, 0.8461], ["O", 0.032, 0.8813, 0.7912], ["O", 0.3318, 0.1464, 0.6258], ["Sc", 0.5074, 0.8844, 0.6992], ["Sc", 0.8348, 0.8429, 0.9349], ["O", 0.3052, 0.8627, 0.6905], ["Sc", 0.9869, 0.0242, 0.7641], ["Sc", 0.0504, 0.0068, 0.8286], ["Sc", 0.0413, 0.3276, 0.6985], ["Sc", 0.144, 0.638, 0.6466], ["O", 0.4966, 0.5043, 0.9613], ["O", 0.5044, 0.0167, 0.962], ["O", 0.5051, 0.3464, 0.9138], ["O", 0.9414, 0.5986, 0.7297], ["O", 0.015, 0.6808, 0.6745], ["Sc", 0.3385, 0.9992, 0.7241], ["Sc", 0.9331, 0.441, 0.7554], ["Sc", 0.4877, 0.6592, 0.6402], ["O", 0.966, 0.8827, 0.7333], ["O", 0.2028, 0.8146, 0.7445], ["O", 0.8318, 0.0186, 0.9139], ["Sc", 0.3294, 0.3367, 0.936], ["O", 0.6082, 0.1116, 0.9116], ["O", 0.1454, 0.5327, 0.6821], ["O", 0.6347, 0.6574, 0.7344], ["O", 0.9995, 0.8729, 0.9089], ["O", 0.6591, 0.6653, 0.9171], ["O", 0.1817, 0.2515, 0.6857], ["O", 0.1326, 0.5246, 0.743], ["O", 0.8039, 0.5957, 0.8731], ["Sc", 0.5983, 0.7876, 0.7547], ["O", 0.5168, 0.8316, 0.9123], ["O", 0.5529, 0.3662, 0.8501], ["O", 0.5725, 0.0441, 0.6679], ["O", 0.6884, 0.3455, 0.6192], ["O", 0.1869, 0.138, 0.8571], ["La", 0.1891, 0.5177, 0.8749], ["O", 0.164, 0.001, 0.6704], ["Sc", 0.0038, 0.7291, 0.8802], ["Sc", 0.655, 0.9993, 0.9405], ["La", 0.6827, 0.023, 0.8734], ["Sc", 0.5053, 0.1737, 0.9383], ["O", 0.796, 0.1526, 0.618], ["Sc", 0.177, 0.1761, 0.6443], ["Sc", 0.6608, 0.5075, 0.9412], ["O", 0.8965, 0.9033, 0.6779], ["O", 0.6943, 0.5964, 0.6777], ["O", 0.6514, 0.3411, 0.9614], ["O", 0.2498, 0.1174, 0.7314], ["O", 0.5229, 0.5103, 0.6235], ["O", 0.4549, 0.6958, 0.7848], ["La", 0.5552, 0.5445, 0.8758], ["Sc", 0.632, 0.2135, 0.696], ["O", 0.6589, 0.8316, 0.9607], ["Sc", 0.1573, 0.0006, 0.9377], ["Sc", 0.1577, 0.6693, 0.947], ["O", 0.1729, 0.8275, 0.6271], ["O", 0.1724, 0.6988, 0.9048], ["O", 0.4282, 0.165, 0.6885], ["O", 0.8069, 0.1477, 0.9642]]}, "definitions": "The barrier for holes is the channel's valence edge less the insulator's, and that for electrons is the insulator's conduction edge less the channel's. By our own rule, the glass's valence edge passes over one filled level for every 20 anions, which in oxides usually puts it 0.2 to 0.7 eV under the highest, and with nitrogen can put it further. Its conduction edge passes over up to as many empty levels that are spread over fewer than ten atoms.", "run_times": ["r²SCAN and HSE06 on the channel's crystal (4 atoms): 11 s on 16 vCPUs (Intel Xeon).", "melt, quench and vibrations of the glass with PET-MAD, 6 runs (100 atoms): 1,776 to 2,108 s each on 4 vCPUs (AMD EPYC).", "r²SCAN relaxation of the glass in the DFT code, 6 runs (100 atoms): 140 to 471 s each on 16 vCPUs (AMD EPYC, Intel Xeon).", "levels of the glass in the DFT code, once with HSE06 and twice with dielectric-dependent PBE0, 6 runs (100 atoms): 252 to 599 s each on 16 vCPUs (AMD EPYC, Intel Xeon).", "melt and quench of the insulator on the channel with PET-MAD, 10 runs (287 atoms): 689 to 2,045 s each on 16 vCPUs (AMD EPYC, Intel Xeon).", "r²SCAN relaxation of the stack in the DFT code, 10 runs (377 atoms): 352 to 1,118 s each on 16 vCPUs (AMD EPYC, Intel Xeon)."]}